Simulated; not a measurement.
{"formula": "YInTe2", "space_group": "R3m", "property": "Bader charges", "method": {"name": "r²SCAN+rVV10, with Bader's analysis of the density", "program": "our DFT code", "known_error": "In our tests on over 100 crystals, our DFT code's and VASP's mean charges of an element differed by 0.01 e in the median, and by about 0.3 e at most, in perchlorates, where our DFT code's match a calculation with all the electrons."}, "notes": ["A Bader charge is not an oxidation state: in a salt it's usually smaller, and in an alloy it also counts how the atoms share the space.", "Our own script averages the atoms' charges, and gives any maximum of the density on a bond between two like atoms of a non-metal or metalloid to those atoms.", "The values leave out spin–orbit coupling."], "caution": "The crystal's structure or ground state is in some doubt; see the notes after the results.", "values": {"mean_charges_e": {"Y": 1.84, "In": 0.56, "Te": -1.2}, "mean_basin_volumes_Å3": {"Y": 16.5, "In": 31.1, "Te": 43.6}}, "structure": {"cell": {"a": 4.347, "c": 24.702}, "sites": [["Y", "3a", 0, 0, 0], ["In", "3a", 0, 0, 0.1684], ["Te", "3a", 0, 0, 0.4059], ["Te", "3a", 0, 0, 0.5943]], "relaxed_in": "r²SCAN+rVV10", "starting_structure": "a calculated one from the Alexandria database"}, "ground_state": {"method": "r²SCAN+rVV10", "program": "our DFT code", "energy_above_hull_meV_per_atom": 43, "magnetic_order": "none"}, "notes_on_the_results": {"notes": ["The remaining notes are on the crystal's structure and ground state.", "Another structure of this formula, one built by analogy with a form of TlYTe₂, in space group R-3m, lies 24 meV per atom below the crystal.", "In r²SCAN+rVV10, a gap as narrow as this crystal's is often half the real one, or less."]}, "run_times": {"this_property": ["Our DFT code, r²SCAN+rVV10 single point with Bader charges (4 atoms, 1,728 k-points): 29 s on 4 vCPUs (AMD EPYC)."]}}